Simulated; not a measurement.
{"formula": "Mg3IrZn8", "space_group": "R3m", "property": "optical response and colour of a metal", "method": {"name": "r²SCAN", "program": "dft", "known_error": "In our tests on 21 metals, its reflectance near 633 nm missed the measured one by 4 percentage points in the median, but by 19 to 28 in copper, TiN and AuAl₂, and in an earlier test by 38 in VN."}, "notes": ["The spectrum is that of independent particles, without local fields or spin–orbit coupling. The free electrons' damping isn't calculated, but taken as 0.1 eV. The transitions between bands are smeared by 0.1 eV, and their lifetimes, which would smooth peaks and dips, are left out.", "A reflectance is a flat surface's at normal incidence, and the colour is that of its mirror reflection in daylight. They and ε are means over polarisations. The film is free-standing and has that mean ε, and the sunlight is AM1.5G. The sphere is far smaller than the wavelength, and a value for a range is a mean over photon energy. The dip is the lowest clear local minimum from 390 to 750 nm, and its place is only rough.", "The lowest plasmon is taken as the first energy at which ε₁ rises through zero with an ε₂ under 2, or under 5 if that zero is sharp. The strongest peak of energy loss can lie far higher. Over 8 eV ε₁ often grazes zero, so the plasmon can be many eV wide, and another zero could have counted. Its energy hasn't been tested against measurement."], "structure": {"cell": {"a": 5.017, "c": 24.67}, "sites": [["Mg", "3a", 0, 0, 0], ["Mg", "3a", 0, 0, 0.1295], ["Mg", "3a", 0, 0, 0.513], ["Ir", "3a", 0, 0, 0.63], ["Zn", "3a", 0, 0, 0.3169], ["Zn", "3a", 0, 0, 0.8165], ["Zn", "9b", 0.1664, 0.8336, 0.9027], ["Zn", "9b", 0.1689, 0.8311, 0.3978]], "relaxed_in": "r²SCAN", "starting_structure": "a calculated one from the Alexandria database"}, "values": {"unscreened_plasma_energy_of_free_electrons_eV": 3.65, "least_unscreened_plasma_energy_over_polarisations_eV": 3.6, "polarisation_of_plasmon_and_onset": "none, as they are those of the mean ε", "lowest_plasmon_eV": 13.74, "interband_onset_eV": null, "reflectance_percent": {"450 nm": 63, "550 nm": 66, "633 nm": 65, "650 nm": 65}, "permittivity_at_633_nm": {"ε1": -2.2, "ε2": 41}, "dip_in_reflectance": {"wavelength_nm": 390, "reflectance_percent": 62}, "interband_ε2": {"0.5 eV": 39, "0.75 eV": 39, "1 eV": 45, "1.25 eV": 43, "1.5 eV": 38, "2 eV": 40, "3 eV": 20, "5 eV": 5.8}, "plasmonic_quality_−ε1/ε2_at_633_nm": 0.05, "colour_CIELAB": {"L*": 85, "a*": 0, "b*": 2, "C*": 2}, "sunlight_absorbed_by_an_opaque_piece_percent": 37, "daylight_through_a_10_nm_film_percent": 12, "width_of_hyperbolic_range_eV": 0.0, "absorption_of_a_small_sphere_in_water_um2_per_um3": {"400 to 700 nm": 9.8, "700 to 1350 nm": 3.1}, "mean_interband_ε2_from_800_to_2500_nm": 41}, "ground_state": {"method": "r²SCAN", "program": "dft", "energy_above_hull_meV_per_atom": 58, "magnetic_order": "none"}, "notes_on_the_results": {"notes": ["The free electrons' plasma energy is 3.65 eV (3.6 across c and 3.7 along c). The mean ε₁ first rises through zero at 0.55 eV, but with an ε₂ of 44 that is too damped to count as a plasmon. The lowest zero that is sharp, or has little loss, is the plasmon at 13.74 eV.", "Up to 8 eV, the mean ε₂ of the transitions between bands has a local peak of 47 at 1.1 eV. It is already over 1 at 0.3 eV, the lowest energy that is looked at, so no onset is given. A clear window, in which it stays under 1 just above the plasmon, is looked for only where the plasmon lies under 5 eV.", "At 633 nm, by axis, ε is 0.85 + 40i across c and −8.2 + 44i along c. Depending on the polarisation, it reflects 64% across c and 68% along c, a contrast of 5 points by the unrounded values.", "The absorption of a small sphere of it in water has no strong, clear peak between 0.5 and 5 eV, but rises to 70 μm² per μm³ by 5 eV. The sphere's plasmon needs ε₁ near −3.5 and a small ε₂.", "From 1.86 eV to 1.98 eV, ε₁ is negative for one polarisation and positive for another, and that is the widest of several such stretches. But to count as hyperbolic it has to be larger in size than ε₂ in both, and no such range is 0.05 eV wide. Within that stretch it comes nearest at 1.90 eV, where ε is 2.7 + 40i across c and −3.8 + 47i along c."]}, "run_times": {"this_property": ["r²SCAN single point with independent-particle optics (12 atoms, 392 k-points, 133 bands, k·p interpolation between the k-points): 2.0 min on 4 vCPUs (Intel Xeon)."]}}